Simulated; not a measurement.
{"formula": "C4H20MnN2O10S2", "space_group": "P-1", "property": "orbital make-up of the electronic states", "method": {"name": "r²SCAN+U+rVV10 (U = 1.7 eV on Mn), with Löwdin's projections of the states", "program": "our DFT code", "known_error": "In our tests on eleven compounds of Cr to Ni, VASP's U, which acts on other orbitals than our DFT code's, gave the d states 1 to 9 points more of the valence edge, in one made the lowest empty state another band's, and moved the d states' centre up by up to 0.4 eV and the anion's p down by up to 0.6 in the five where those were compared, while another choice of orbitals often changes a share by 10 to 60% of itself."}, "notes": ["Our DFT code projects the states on free atoms' orbitals, made orthogonal by Löwdin's method, and our own script averages over energy, so counts and shares are approximate.", "A shell's centre is the mean energy of the middle 80% of its filled states, over all its element's atoms, and its marks are the means around their 10% and 90% points. Its count includes its share of the bonds, so a formally empty shell has one too.", "Energies are from the valence-band top, and states are counted down to −12 eV. A shell may have gaps between its marks, so its centre is a mean and needn't be a level. Weight in a distant band can pull a mark far out, and the centre too.", "The U lowers the filled states of the shell that it acts on and raises the empty ones, so these figures depend on its size.", "The shares of the highest filled and the lowest empty state are means over any states that are degenerate with them. Those within 0.3 eV can differ, since a flatter band nearby can outweigh that state.", "The rest of the states lies in shells that aren't named, such as most elements' outer s, or in no orbital, as between the atoms. Most metals' empty p shells aren't projected on, so their neighbours' counts and shares take in part of that weight.", "The remaining notes are on the crystal's structure and ground state.", "In our tests on oxides of divalent Mn or Ni, the gap in r²SCAN with a U was mostly too narrow, by up to 1.8 eV.", "r²SCAN+U+rVV10 can choose the wrong magnetic order, or give one to a crystal that really has none."], "caution": "Some of these results are doubtful; see the notes after them.", "structure": {"cell": {"a": 5.413, "b": 6.613, "c": 9.799, "alpha": 106.69, "beta": 96.28, "gamma": 100.02}, "sites": [["N", "2i", 0.0968, 0.9025, 0.3734], ["H", "2i", 0.0165, 0.3871, 0.5798], ["H", "2i", 0.0588, 0.1279, 0.7097], ["H", "2i", 0.1019, 0.6489, 0.8029], ["H", "2i", 0.1693, 0.4544, 0.1652], ["H", "2i", 0.2149, 0.8146, 0.5558], ["H", "2i", 0.2006, 0.2166, 0.3611], ["H", "2i", 0.2403, 0.8447, 0.3199], ["H", "2i", 0.3465, 0.1773, 0.5213], ["H", "2i", 0.4383, 0.5222, 0.7478], ["H", "2i", 0.467, 0.7713, 0.7767], ["Mn", "1a", 0, 0, 0], ["C", "2i", 0.0407, 0.785, 0.4787], ["C", "2i", 0.17, 0.1403, 0.4445], ["O", "2i", 0.0509, 0.3188, 0.1551], ["O", "2i", 0.2376, 0.1131, 0.857], ["O", "2i", 0.3423, 0.9726, 0.129], ["O", "2i", 0.3565, 0.6299, 0.7213], ["O", "2i", 0.4217, 0.688, 0.2248], ["S", "2i", 0.4767, 0.7813, 0.1004]], "relaxed_in": "r²SCAN+U+rVV10 (U = 1.7 eV on Mn)", "starting_structure": "a measured one from the Crystallography Open Database"}, "values": {"filled_shells": {"N 2p": {"electrons_per_atom": 3.4, "centre_eV": -7.89, "lower_mark_eV": -10.6, "upper_mark_eV": -4.1}, "H 1s": {"electrons_per_atom": 0.5, "centre_eV": -7.11, "lower_mark_eV": -10.2, "upper_mark_eV": -4.5}, "Mn 3d": {"electrons_per_atom": 5.2, "centre_eV": -1.8, "lower_mark_eV": -4.6, "upper_mark_eV": -0.1}, "C 2p": {"electrons_per_atom": 2.8, "centre_eV": -6.4, "lower_mark_eV": -9.6, "upper_mark_eV": -4.3}, "O 2p": {"electrons_per_atom": 5.0, "centre_eV": -4.21, "lower_mark_eV": -8.3, "upper_mark_eV": -1.5}, "S 3p": {"electrons_per_atom": 2.1, "centre_eV": -5.41, "lower_mark_eV": -7.5, "upper_mark_eV": -0.6}}, "shares_within_0.3_eV_of_the_valence_band_top_percent": {"Mn 3d": 57, "O 2p": 36, "H 1s": 1, "the rest": 6}, "shares_within_0.3_eV_of_the_conduction_band_bottom_percent": {"H 1s": 32, "S 3p": 11, "C 2p": 9, "O 2p": 6, "Mn 3d": 4, "N 2p": 1, "the rest": 37}, "shares_of_the_highest_filled_state_percent": {"Mn 3d": 51, "O 2p": 41, "S 3p": 1, "N 2p": 1, "the rest": 6}, "shares_of_the_lowest_empty_state_percent": {"H 1s": 31, "S 3p": 12, "C 2p": 11, "O 2p": 5, "Mn 3d": 2, "N 2p": 1, "the rest": 38}}, "ground_state": {"method": "r²SCAN+U+rVV10", "program": "our DFT code", "energy_above_hull_meV_per_atom": 105, "magnetic_order": "antiferromagnetic"}, "notes_on_the_results": {"notes": ["What a shell has below the lowest energy that is counted, as in the 2s bands of N, O and F, is left out, so its count can be short. That limit may run through a band here, so the marks and centres of N 2p and H 1s may depend on it."]}, "run_times": {"this_property": ["Our DFT code, r²SCAN+U+rVV10 single point with density of states (78 atoms, 36 k-points, 324-point k-mesh for the density of states, spin-polarised): 4.0 min on 16 vCPUs (AMD EPYC)."]}}